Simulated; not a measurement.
{"material": "amorphous La₂O₃", "defect": "Hf in place of La", "method": "These results are calculated by density functional theory, in the hybrid HSE06 unless a key names another functional. The film is modelled by 6 periodic cells, with no surface, which were chosen from 9 for a low energy and a wide gap. First the learned potential PET-MAD-S 1.6 quenched them from the melt at about 400 K/ps, with springs to keep hot anions from pairing. r²SCAN then aged each by keeping whichever of over 100 local disturbances lowered it, and r²SCAN+rVV10 relaxed it to zero stress. Plain r²SCAN then relaxed its atoms once more. Each site is a random La atom of a cell. The film only relaxes about the defect, and isn't melted or annealed with it, so an impurity that was there during growth may be bonded otherwise. Our plane-wave PAW DFT code relaxed each charge at fixed volume and spin, first in r²SCAN (500 eV) from distorted starts and from the neighbouring charges' structures, and then in HSE06 (450 eV) from the best of those, at Γ. Spin–orbit coupling and zero-point motion are left out. Charged cells have Kumagai and Oba's correction, and vertical levels that of Gake et al., both in our own code, with the film's dielectric constants from perturbation theory in r²SCAN, at Γ in one to three of its cells.", "known_error": "In our tests, mostly on vacancies, H and main-group guests in oxides and nitrides, a site's thermodynamic level in HSE06 moved by 0.05 eV in VASP at the same structures (root mean square), by 0.2 in a cell four times as large, and by 0.2 with 60% more starts, which moved a mean of six sites by 0.1. Most hardly moved, and a few by 1 eV or more. Those starts moved HSE06's vertical levels by 0.4 eV, and formation energies in both HSE06 and r²SCAN by 0.2, apart from two sites in Si₃N₄. Where we compared them, HSE06's gaps of such cells lay from about 1.5 eV under measured ones (SiO₂ and AlN) to about 1 over (Nb₂O₅), so whether a level near an edge is in a real film's gap isn't settled.", "check_against_measurements": "In HSE06, eleven vertical levels in amorphous oxides were 0.9 eV from measured absorption, photoemission and detrapping energies (root mean square), which misses our bar of 0.6, though an absorption also has the attraction that these leave out. The error in a change was 1.2 eV, against 2.1 for predicting none. HSE06's thermodynamic levels in two silicate glasses failed against redox potentials in melts: under 80% of pairs were in order, and changes were worse than predicting none. A melt compensates each charge and these cells don't, and the errors follow the defect's charge, by about 1 eV for each unit.", "definitions": "A level is the Fermi level at which two relaxed charges are equal in energy, whatever barrier lies between them. A vertical level keeps the atoms of its first charge, and has no attraction between electron and hole. Each method's edges are its own highest filled and lowest empty levels of the same cell with nothing added. They can be tail states, and they and the film's own traps can lie on the miscoordinated atoms that a fast quench leaves. U is the level at which a charge gains an electron less that at which it loses one. It is given only at sites where every carrier is on or beside the defect, and the spin on the Hf changes in both steps with no bond between anions made or broken, so its mean needn't be the difference of the mean levels. A carrier counts as spread if under about half of it lies in a sphere of 15 atoms' volume. So small a cell can't hold a shallow, hydrogen-like state. A state with no unpaired electron is spin-restricted. Each method has its own state of each charge, which is the lowest that it found, except that one with a spread carrier has to be 0.7 eV lower to count, and one with a carrier trapped elsewhere 0.5 eV. Charges that weren't tried can be lower, as the film itself can trap further carriers. A bond is any contact within 0.45 Å of the covalent radii's sum that no third atom bridges at over 80°. Formation energies have the Fermi level at the method's own valence edge, and exchange atoms with hcp Hf and double hcp La. They leave out what the glass itself gained, where undoing the defect shows a gain. If the Hf held all the change, its formal valence would be the charge plus 3. An atom's spin or share is that in its Voronoi cell.", "charges_tried": ["+1", "0", "−1"], "site": "6 of 6", "caution": "Some of these results are doubtful; see the notes after them.", "place_angstrom": [1.73, 9.49, 4.25], "bonds_of_the_La_that_was_there_in_r2scan": "O at 2.35, O at 2.40, O at 2.41, O at 2.49, O at 2.50, O at 2.88, O at 2.99 Å", "the_host_cells_atoms_by_number_of_bonds_in_r2scan": {"La": {"5": 3, "6": 23, "7": 14, "8": 2}, "O": {"3": 3, "4": 44, "5": 16}}, "structure_before_relaxing_made_from_the_r2scan_host": {"lattice_angstrom": [[11.763, 0.133, 0.508], [0.148, 12.619, -0.641], [0.507, -0.644, 12.442]], "positions_angstrom": {"La1": [4.9, 6.65, 0.11], "La2": [3.25, 6.05, 3.95], "La3": [11.26, 0.66, 9.32], "La4": [10.27, 8.8, 2.62], "La5": [2.39, 3.33, 6.77], "La6": [8.41, 4.09, 10.87], "La7": [2.24, -0.14, 11.68], "La8": [8.56, 5.63, 2.0], "La9": [11.44, 1.19, 5.77], "La10": [11.15, 10.33, 11.17], "La11": [7.39, 9.09, 0.15], "La12": [10.57, 4.49, 8.13], "La13": [5.77, 4.69, 7.75], "La14": [5.37, 11.52, 13.13], "La15": [9.02, 0.75, 11.76], "La16": [5.88, 3.0, 1.33], "La17": [10.83, 2.67, 1.48], "La18": [8.22, 11.24, 5.18], "La19": [4.63, 0.29, 8.05], "La20": [3.09, 0.0, 4.68], "La21": [10.42, 10.08, 7.62], "La22": [5.29, 2.91, 4.64], "La23": [7.67, 7.21, 9.2], "La24": [2.41, 2.78, 2.23], "La25": [2.46, 9.59, 0.31], "La26": [8.2, 12.56, 1.99], "La27": [4.46, 2.84, 10.71], "La28": [0.79, 7.15, 7.1], "La29": [11.17, 6.83, 11.3], "La30": [8.42, 7.64, 5.76], "La31": [1.03, 3.37, 10.28], "La32": [7.15, 10.84, 9.11], "La33": [8.69, 2.94, 4.54], "La34": [11.38, 5.59, 4.7], "La35": [5.13, 8.79, 6.54], "La36": [3.19, 6.36, 9.71], "La37": [1.31, 6.09, 0.81], "La38": [11.7, 11.97, 2.15], "La39": [7.97, 1.79, 7.76], "La40": [2.54, 10.24, 7.99], "La41": [5.28, 9.07, 2.79], "O42": [1.47, 4.91, 2.9], "O43": [10.33, 1.34, 3.71], "O44": [7.55, 0.8, 4.77], "O45": [3.27, 7.17, 1.8], "O46": [4.41, 1.22, 3.04], "O47": [1.11, 7.24, 4.57], "O48": [9.79, 9.48, 5.41], "O49": [9.73, 9.42, 0.28], "O50": [0.74, 4.85, 6.16], "O51": [6.69, 0.79, 0.65], "O52": [1.86, 7.25, 11.5], "O53": [3.02, 7.94, 7.86], "O54": [6.02, 2.31, 9.01], "O55": [9.95, 2.95, 6.5], "O56": [3.56, 10.74, 2.41], "O57": [0.97, 1.09, 1.41], "O58": [6.95, 3.37, 6.25], "O59": [11.13, 8.57, 9.47], "O60": [6.77, 7.31, 1.73], "O61": [8.06, 9.31, 7.71], "O62": [3.36, 11.28, 6.01], "O63": [6.32, 3.8, 12.03], "O64": [1.75, 2.03, 4.67], "O65": [10.68, 6.77, 1.2], "O66": [4.11, 1.57, 6.24], "O67": [8.5, 3.43, 0.53], "O68": [10.13, 4.22, 3.13], "O69": [8.18, 4.81, 8.68], "O70": [12.67, 11.51, 9.62], "O71": [6.72, 9.39, 4.86], "O72": [3.74, 2.07, 0.28], "O73": [3.93, 10.87, 11.56], "O74": [0.88, 9.51, 6.49], "O75": [3.46, 4.86, 11.63], "O76": [0.66, 9.4, 2.09], "O77": [10.22, 12.44, 6.68], "O78": [3.91, 8.33, 4.59], "O79": [7.13, 3.88, 3.13], "O80": [4.99, 10.53, 8.24], "O81": [4.28, 4.15, 2.76], "O82": [9.38, 6.87, 3.82], "O83": [7.45, 9.13, 10.51], "O84": [1.0, 11.84, 3.81], "O85": [10.2, 6.61, 6.96], "O86": [9.74, 0.25, 0.97], "O87": [6.65, 10.83, 1.75], "O88": [8.63, 6.46, 11.32], "O89": [9.62, 11.54, 9.63], "O90": [4.85, 8.98, 0.29], "O91": [0.86, 3.81, 0.19], "O92": [3.5, 4.12, 8.79], "O93": [6.42, 6.92, 7.04], "O94": [0.72, 11.12, -0.45], "O95": [9.54, 11.03, 2.99], "O96": [9.22, 2.01, 9.71], "O97": [11.63, 1.48, 11.48], "O98": [3.16, 1.04, 9.76], "O99": [0.98, 5.73, 9.03], "O100": [10.74, 4.51, 10.67], "O101": [6.94, -0.33, 7.74], "O102": [5.66, 6.17, 9.94], "O103": [4.16, 4.63, 5.79], "O104": [12.28, 2.61, 8.56], "Hf105": [1.73, 9.49, 4.25]}}, "gap_in_hse06_ev": 4.62, "gap_in_r2scan_ev": 3.64, "levels": [{"charges": "+1/0", "above_valence_edge_in_hse06_ev": 3.91, "below_conduction_edge_in_hse06_ev": 0.72, "above_valence_edge_in_r2scan_ev": 2.88, "notes_on_hse06": ["Here a carrier lies mainly on the film's atoms beyond the defect's first neighbours at charge 0, in a trap that the film has anyway or that the defect made."]}, {"charges": "0/−1", "above_valence_edge_in_hse06_ev": 4.36, "below_conduction_edge_in_hse06_ev": 0.27, "above_valence_edge_in_r2scan_ev": 2.92, "notes_on_hse06": ["Here a carrier lies mainly on the film's atoms beyond the defect's first neighbours at charge 0 and −1, in a trap that the film has anyway or that the defect made."]}], "gained_by_the_glass_itself_in_hse06_ev": 2.68, "states_in_hse06": [{"charge": "+1", "unpaired_electrons": 0, "lowest_of_the_charges_tried_at_fermi_levels": "below 3.91 eV", "correction_included_in_hse06_ev": 0.1, "bonds_of_the_added_Hf": "O at 2.04, O at 2.06, O at 2.08, O at 2.14, O at 2.20, O at 2.21 Å", "other_minima": [{"uncorrected_energy_over_this_in_hse06_ev": 2.36, "unpaired_electrons": 0}, {"uncorrected_energy_over_this_in_hse06_ev": 2.77, "unpaired_electrons": 0}, {"uncorrected_energy_over_this_in_hse06_ev": 2.85, "unpaired_electrons": 0}, {"uncorrected_energy_over_this_in_hse06_ev": 3.06, "unpaired_electrons": 0}], "unpaired_electrons_tried_in_either_method": [0], "starts": {"HSE06": 6, "r²SCAN": 13}, "largest_force_ev_per_angstrom": 0.026, "relaxed_positions_of_atoms_that_moved_over_0.15_angstrom": {"La1": [5.11, 6.95, -0.35], "La2": [3.05, 5.0, 4.63], "La3": [11.48, 0.76, 9.52], "La4": [10.4, 8.84, 3.09], "La5": [2.94, 2.38, 7.39], "La6": [8.47, 3.73, 10.85], "La7": [2.41, -0.12, 11.66], "La8": [8.44, 5.63, 2.16], "La9": [11.9, 1.51, 6.08], "La10": [11.17, 10.51, 11.08], "La11": [7.79, 9.22, 0.32], "La12": [10.87, 4.64, 8.08], "La13": [6.08, 4.63, 7.56], "La14": [5.63, 11.19, 13.33], "La15": [8.14, 0.08, 11.35], "La16": [5.87, 3.22, 1.43], "La17": [10.55, 2.68, 1.19], "La18": [7.27, 11.18, 4.66], "La19": [5.23, -0.22, 8.5], "La20": [2.95, -0.64, 4.95], "La21": [9.73, 10.67, 7.3], "La22": [5.39, 2.17, 4.75], "La23": [8.84, 7.24, 9.2], "La24": [2.41, 2.17, 2.6], "La25": [2.46, 9.45, 0.11], "La26": [8.4, 12.53, 1.65], "La27": [4.6, 2.71, 10.79], "La28": [0.67, 7.45, 6.65], "La29": [11.3, 6.62, 11.77], "La30": [8.15, 7.72, 5.82], "La31": [1.0, 3.64, 10.4], "La32": [5.73, 9.39, 10.25], "La33": [8.75, 2.73, 4.49], "La34": [11.24, 5.37, 4.63], "La35": [4.57, 8.36, 6.38], "La36": [2.85, 6.31, 9.48], "La37": [1.68, 5.81, 0.98], "La38": [11.8, 12.04, 2.02], "La39": [8.24, 1.51, 7.91], "La40": [2.07, 10.55, 7.52], "La41": [5.28, 8.62, 2.71], "O42": [1.44, 4.48, 2.92], "O43": [10.0, 1.17, 3.17], "O44": [7.35, 0.7, 4.37], "O45": [3.0, 7.64, 1.72], "O46": [4.14, 0.59, 3.29], "O47": [0.54, 7.52, 3.95], "O48": [9.17, 9.82, 4.96], "O49": [9.5, 9.04, -1.48], "O50": [1.04, 5.21, 5.92], "O51": [6.55, 1.05, 1.08], "O52": [1.69, 7.01, 11.7], "O53": [2.73, 7.83, 7.7], "O54": [6.58, 1.37, 9.79], "O55": [10.43, 3.43, 6.05], "O56": [3.53, 10.21, 2.71], "O57": [0.8, 1.24, 1.15], "O58": [7.14, 2.89, 6.41], "O59": [11.74, 9.67, 7.93], "O60": [6.59, 7.13, 1.45], "O61": [8.24, 8.91, 7.86], "O62": [1.68, 12.63, 6.42], "O63": [6.26, 4.02, 11.9], "O64": [2.28, 2.32, 5.15], "O65": [9.49, 7.64, 1.23], "O66": [4.57, 0.54, 6.44], "O67": [8.36, 3.72, 0.6], "O70": [12.89, 11.65, 9.87], "O71": [6.24, 9.11, 4.87], "O72": [3.59, 2.17, 0.34], "O73": [4.26, 10.79, 11.44], "O74": [2.37, 9.73, 5.23], "O75": [3.08, 4.45, 11.48], "O76": [0.82, 9.61, 2.18], "O77": [10.38, 13.03, 6.74], "O78": [3.63, 7.42, 4.38], "O79": [7.1, 3.81, 3.32], "O80": [4.58, 10.25, 8.02], "O81": [4.25, 3.6, 3.09], "O82": [9.33, 6.83, 4.01], "O83": [7.44, 10.56, 11.47], "O84": [1.25, 12.75, 3.24], "O86": [9.53, 0.48, 0.33], "O87": [6.82, 10.63, 2.27], "O88": [7.21, 7.39, 10.84], "O89": [9.88, 11.61, 9.42], "O90": [5.12, 9.34, 0.37], "O91": [-0.24, 4.99, 0.02], "O92": [4.07, 4.17, 8.87], "O93": [6.19, 6.76, 6.8], "O94": [0.87, 11.12, -0.5], "O95": [9.76, 10.61, 1.5], "O96": [9.42, 1.89, 9.91], "O97": [12.34, 1.76, 11.53], "O98": [3.5, 1.07, 9.49], "O99": [0.65, 6.08, 8.82], "O100": [10.47, 4.82, 10.54], "O101": [7.4, -0.63, 7.53], "O102": [4.27, 7.68, 10.64], "O103": [4.43, 3.86, 6.09], "O104": [12.41, 2.85, 8.62], "Hf105": [2.15, 8.67, 3.48]}}, {"charge": "0", "unpaired_electrons": 1, "carriers": "some trapped elsewhere in the film", "lowest_of_the_charges_tried_at_fermi_levels": "above 3.91 eV and below 4.36 eV", "bonds_of_the_added_Hf": "O at 2.02, O at 2.05, O at 2.08, O at 2.14, O at 2.17, O at 2.26 Å", "atoms_with_most_spin": [{"atom": "La18", "spin": 0.19, "from_the_added_atom_angstrom": 5.8, "bonds": "O at 2.38, O at 2.39, O at 2.40, O at 2.41, O at 2.46 Å"}, {"atom": "La20", "spin": 0.16, "from_the_added_atom_angstrom": 3.5, "bonds": "O at 2.31, O at 2.38, O at 2.44, O at 2.56, O at 2.59, O at 2.61, O at 3.14 Å"}, {"atom": "La35", "spin": 0.14, "from_the_added_atom_angstrom": 3.8, "bonds": "O at 2.32, O at 2.36, O at 2.41, O at 2.42, O at 2.57, O at 3.00 Å"}], "other_minima": [{"uncorrected_energy_over_this_in_hse06_ev": 2.19, "unpaired_electrons": 1}, {"uncorrected_energy_over_this_in_hse06_ev": 2.46, "unpaired_electrons": 1}, {"uncorrected_energy_over_this_in_hse06_ev": 2.65, "unpaired_electrons": 1}, {"uncorrected_energy_over_this_in_hse06_ev": 2.74, "unpaired_electrons": 1}], "unpaired_electrons_tried_in_either_method": [1], "starts": {"HSE06": 9, "r²SCAN": 21}, "largest_force_ev_per_angstrom": 0.018, "relaxed_positions_of_atoms_that_moved_over_0.15_angstrom": {"La1": [5.11, 6.95, -0.34], "La2": [3.07, 5.06, 4.61], "La3": [11.47, 0.79, 9.52], "La4": [10.4, 8.83, 3.11], "La5": [2.94, 2.47, 7.37], "La6": [8.48, 3.76, 10.84], "La7": [2.42, -0.11, 11.67], "La8": [8.46, 5.63, 2.16], "La9": [11.91, 1.5, 6.08], "La10": [11.18, 10.53, 11.04], "La11": [7.79, 9.23, 0.34], "La12": [10.9, 4.67, 8.08], "La13": [6.09, 4.68, 7.57], "La14": [5.63, 11.2, 13.39], "La15": [8.13, 0.09, 11.38], "La16": [5.87, 3.23, 1.43], "La17": [10.55, 2.67, 1.2], "La18": [7.23, 11.1, 4.67], "La19": [5.18, -0.24, 8.42], "La20": [3.0, -0.62, 5.02], "La21": [9.73, 10.67, 7.31], "La22": [5.42, 2.22, 4.77], "La23": [8.84, 7.27, 9.22], "La24": [2.42, 2.18, 2.63], "La25": [2.46, 9.46, 0.13], "La26": [8.4, 12.53, 1.69], "La27": [4.61, 2.7, 10.77], "La28": [0.71, 7.5, 6.6], "La29": [11.31, 6.65, 11.77], "La30": [8.19, 7.67, 5.83], "La31": [1.01, 3.66, 10.41], "La32": [5.71, 9.42, 10.29], "La33": [8.77, 2.73, 4.51], "La34": [11.27, 5.35, 4.62], "La35": [4.65, 8.49, 6.38], "La36": [2.88, 6.34, 9.44], "La37": [1.69, 5.82, 0.97], "La38": [11.81, 12.04, 2.03], "La39": [8.21, 1.49, 7.91], "La40": [2.08, 10.55, 7.54], "La41": [5.27, 8.59, 2.72], "O42": [1.46, 4.49, 2.9], "O43": [10.01, 1.17, 3.2], "O44": [7.36, 0.69, 4.42], "O45": [3.03, 7.63, 1.72], "O46": [4.15, 0.61, 3.34], "O47": [0.55, 7.49, 3.92], "O48": [9.22, 9.78, 5.02], "O49": [9.49, 9.06, -1.46], "O50": [1.08, 5.26, 5.93], "O51": [6.55, 1.06, 1.12], "O52": [1.7, 7.02, 11.7], "O53": [2.77, 7.86, 7.66], "O54": [6.56, 1.32, 9.78], "O55": [10.46, 3.46, 6.04], "O56": [3.51, 10.21, 2.74], "O57": [0.82, 1.25, 1.16], "O58": [7.18, 2.94, 6.42], "O59": [11.74, 9.67, 8.04], "O60": [6.59, 7.09, 1.45], "O61": [8.25, 8.93, 7.88], "O62": [1.68, 12.64, 6.41], "O63": [6.27, 4.02, 11.88], "O64": [2.22, 2.42, 5.14], "O65": [9.49, 7.65, 1.24], "O66": [4.49, 0.83, 6.5], "O67": [8.37, 3.73, 0.59], "O68": [10.05, 4.11, 3.07], "O70": [12.9, 11.68, 9.87], "O71": [6.42, 8.87, 4.79], "O72": [3.62, 2.18, 0.35], "O73": [4.24, 10.8, 11.54], "O74": [2.17, 9.73, 5.24], "O75": [3.08, 4.44, 11.48], "O76": [0.81, 9.6, 2.15], "O77": [10.37, 13.05, 6.76], "O78": [3.64, 7.5, 4.41], "O79": [7.12, 3.81, 3.33], "O80": [4.56, 10.25, 8.25], "O81": [4.26, 3.63, 3.09], "O82": [9.37, 6.79, 4.01], "O83": [7.45, 10.58, 11.51], "O84": [1.28, 12.75, 3.25], "O85": [10.19, 6.72, 7.1], "O86": [9.53, 0.48, 0.35], "O87": [6.81, 10.64, 2.29], "O88": [7.22, 7.39, 10.87], "O89": [9.87, 11.64, 9.43], "O90": [5.14, 9.34, 0.4], "O91": [-0.25, 5.01, 0.02], "O92": [4.1, 4.21, 8.87], "O93": [6.18, 6.83, 6.91], "O95": [9.76, 10.62, 1.57], "O96": [9.39, 1.9, 9.91], "O97": [12.33, 1.78, 11.55], "O98": [3.48, 1.09, 9.51], "O99": [0.7, 6.08, 8.84], "O100": [10.47, 4.86, 10.53], "O101": [7.39, -0.64, 7.52], "O102": [4.27, 7.69, 10.67], "O103": [4.44, 3.95, 6.07], "O104": [12.39, 2.87, 8.64], "Hf105": [2.14, 8.71, 3.49]}}, {"charge": "−1", "unpaired_electrons": 0, "carriers": "some trapped elsewhere in the film", "lowest_of_the_charges_tried_at_fermi_levels": "above 4.36 eV", "correction_included_in_hse06_ev": 0.05, "bonds_of_the_added_Hf": "O at 2.00, O at 2.05, O at 2.08, O at 2.14, O at 2.15, O at 2.32 Å", "shortest_new_or_shortened_unbridged_contacts_between_the_films_cations": ["La18–La20 at 4.17 Å"], "trapped_pairs": [{"what": "a pair of electrons", "mainly_on": [{"atom": "La18", "share": 0.17, "from_the_added_atom_angstrom": 5.8, "bonds": "O at 2.41, O at 2.41, O at 2.42, O at 2.45, O at 2.47, La at 4.17 Å"}, {"atom": "La35", "share": 0.15, "from_the_added_atom_angstrom": 3.9, "bonds": "O at 2.34, O at 2.40, O at 2.43, O at 2.44, O at 2.60 Å"}, {"atom": "La20", "share": 0.14, "from_the_added_atom_angstrom": 3.6, "bonds": "O at 2.35, O at 2.38, O at 2.46, O at 2.59, O at 2.59, O at 2.71, O at 3.15, La at 4.17 Å"}, {"atom": "La19", "share": 0.1, "from_the_added_atom_angstrom": 6.4, "bonds": "O at 2.31, O at 2.31, O at 2.42, O at 2.45, O at 2.58 Å"}]}], "other_minima": [{"uncorrected_energy_over_this_in_hse06_ev": 0.82, "unpaired_electrons": 0}, {"uncorrected_energy_over_this_in_hse06_ev": 1.74, "unpaired_electrons": 2}, {"uncorrected_energy_over_this_in_hse06_ev": 1.83, "unpaired_electrons": 2}, {"uncorrected_energy_over_this_in_hse06_ev": 1.96, "unpaired_electrons": 0}, {"uncorrected_energy_over_this_in_hse06_ev": 2.47, "unpaired_electrons": 2}, {"uncorrected_energy_over_this_in_hse06_ev": 2.94, "unpaired_electrons": 0}], "unpaired_electrons_tried_in_either_method": [0, 2], "starts": {"HSE06": 10, "r²SCAN": 24}, "largest_force_ev_per_angstrom": 0.035, "relaxed_positions_of_atoms_that_moved_over_0.15_angstrom": {"La1": [5.09, 6.95, -0.32], "La2": [3.07, 5.1, 4.57], "La3": [11.5, 0.8, 9.49], "La4": [10.39, 8.82, 3.1], "La5": [2.94, 2.5, 7.35], "La6": [8.47, 3.76, 10.82], "La7": [2.43, -0.11, 11.64], "La8": [8.45, 5.62, 2.15], "La9": [11.91, 1.49, 6.05], "La10": [11.21, 10.51, 10.95], "La11": [7.78, 9.23, 0.34], "La12": [10.91, 4.69, 8.07], "La13": [6.1, 4.7, 7.55], "La14": [5.63, 11.21, 13.38], "La15": [8.15, 0.1, 11.37], "La16": [5.86, 3.23, 1.41], "La17": [10.54, 2.66, 1.16], "La18": [7.21, 11.09, 4.67], "La19": [5.17, -0.27, 8.36], "La20": [3.02, -0.61, 5.01], "La21": [9.75, 10.68, 7.28], "La22": [5.41, 2.24, 4.75], "La23": [8.81, 7.27, 9.2], "La24": [2.41, 2.18, 2.62], "La25": [2.45, 9.46, 0.11], "La26": [8.4, 12.52, 1.69], "La27": [4.63, 2.69, 10.74], "La28": [0.71, 7.55, 6.55], "La29": [11.3, 6.65, 11.75], "La30": [8.22, 7.66, 5.83], "La31": [1.03, 3.67, 10.39], "La32": [5.72, 9.42, 10.31], "La33": [8.77, 2.73, 4.49], "La34": [11.28, 5.33, 4.59], "La35": [4.7, 8.53, 6.39], "La36": [2.89, 6.38, 9.4], "La37": [1.68, 5.84, 0.95], "La38": [11.8, 12.04, 1.99], "La39": [8.21, 1.5, 7.91], "La40": [2.12, 10.54, 7.51], "La41": [5.26, 8.62, 2.74], "O42": [1.46, 4.49, 2.87], "O43": [10.01, 1.17, 3.17], "O44": [7.34, 0.7, 4.4], "O45": [3.07, 7.61, 1.68], "O46": [4.14, 0.63, 3.33], "O47": [0.55, 7.45, 3.84], "O48": [9.25, 9.74, 5.04], "O49": [9.48, 9.06, -1.48], "O50": [1.1, 5.3, 5.91], "O51": [6.56, 1.06, 1.11], "O52": [1.69, 7.02, 11.69], "O53": [2.75, 7.92, 7.64], "O54": [6.58, 1.38, 9.76], "O55": [10.46, 3.47, 6.03], "O56": [3.45, 10.22, 2.71], "O57": [0.82, 1.25, 1.13], "O58": [7.18, 2.96, 6.4], "O59": [11.73, 9.67, 8.11], "O60": [6.58, 7.11, 1.46], "O61": [8.27, 8.96, 7.88], "O62": [1.68, 12.67, 6.39], "O63": [6.27, 4.03, 11.88], "O64": [2.21, 2.44, 5.11], "O65": [9.48, 7.64, 1.22], "O66": [4.48, 0.92, 6.5], "O67": [8.37, 3.71, 0.57], "O68": [10.05, 4.1, 3.04], "O70": [12.93, 11.7, 9.82], "O71": [6.48, 8.79, 4.75], "O72": [3.64, 2.18, 0.33], "O73": [4.23, 10.81, 11.56], "O74": [1.96, 9.72, 5.2], "O75": [3.08, 4.43, 11.48], "O76": [0.79, 9.58, 2.09], "O77": [10.37, 13.06, 6.74], "O78": [3.63, 7.57, 4.41], "O79": [7.12, 3.82, 3.31], "O80": [4.57, 10.25, 8.33], "O81": [4.25, 3.65, 3.06], "O82": [9.38, 6.76, 3.99], "O83": [7.46, 10.59, 11.51], "O84": [1.26, 12.76, 3.22], "O85": [10.21, 6.73, 7.1], "O86": [9.54, 0.46, 0.33], "O87": [6.78, 10.64, 2.29], "O88": [7.22, 7.38, 10.87], "O89": [9.88, 11.66, 9.41], "O90": [5.14, 9.36, 0.39], "O91": [-0.26, 5.01, 0.0], "O92": [4.1, 4.23, 8.86], "O93": [6.24, 6.87, 6.97], "O94": [0.84, 11.12, -0.55], "O95": [9.74, 10.6, 1.59], "O96": [9.42, 1.91, 9.9], "O97": [12.33, 1.78, 11.52], "O98": [3.48, 1.1, 9.49], "O99": [0.72, 6.05, 8.84], "O100": [10.45, 4.88, 10.51], "O101": [7.41, -0.63, 7.52], "O102": [4.26, 7.69, 10.68], "O103": [4.44, 4.01, 6.03], "O104": [12.39, 2.89, 8.63], "Hf105": [2.11, 8.73, 3.47]}}], "notes_on_the_results": {"caution": ["This cell began to crystallise in the search, at one charge or more, by the strength of its Bragg reflections. So its levels and bonds needn't be an amorphous film's, and its searched states are given no formation energy."]}}